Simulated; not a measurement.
{"formula": "BaSr3Co4O12", "space_group": "P1", "property": "refractive index and optical absorption", "method": {"name": "r²SCAN+U by independent particles, moved to HSE06's gap, without excitons, local fields, phonons or spin–orbit coupling", "program": "dft", "known_error": "We have no test on magnets, and in our tests on 54 other crystals with direct gaps over 1.2 eV, it missed the refractive index measured below the gap by 3% on average."}, "notes": ["In a magnet one shift for all transitions is crude, and those within an ion's own shell, which colour many such crystals, are missing.", "The onsets share the error of HSE06's gap. In our tests on 44 magnetic insulators of 3d metals, HSE06 missed the measured gap, mostly an edge of absorption, by 0.7 eV on average, and was usually too wide.", "The remaining notes are on the crystal's structure and ground state.", "In our tests on oxides, the gap in r²SCAN with a U missed measured ones by 0.5 eV on average, and was about as often too wide as too narrow.", "r²SCAN+U can choose the wrong magnetic order, or give one to a crystal that really has none.", "With a U, an order of the d orbitals can distort a crystal far more than it really does."], "caution": "The crystal's structure or ground state is in some doubt; see the notes after the results.", "values": {"refractive_index_at_long_wavelengths": 2.33, "electronic_permittivity": 5.41, "refractive_index_at_589_nm": 2.5, "refractive_index_at_589_nm_by_polarisation": {"at 30° from c": 2.36, "at 28° from b": 2.37, "at 9° from a": 2.74}, "birefringence_at_long_wavelengths": 0.312, "birefringence_at_589_nm": 0.381, "abbe_number": 9.1, "onset_of_direct_absorption_at_1_per_μm_eV": 3.02, "onset_above_band_gap_eV": 0.27, "onset_of_direct_absorption_at_10_per_μm_eV": 3.21, "direct_absorption_at_589_nm_per_μm": 0, "efficiency_of_an_ideal_solar_cell_0.5_μm_thick_by_direct_absorption_percent": 4.5}, "structure": {"cell": {"a": 4.857, "b": 5.493, "c": 9.394, "alpha": 90.08, "beta": 90.68, "gamma": 90.03}, "sites": [["Ba", "1a", 0, 0, 0], ["Sr", "1a", 0.012, 0.5001, 0.5017], ["Sr", "1a", 0.5037, 0.4985, 0.1692], ["Sr", "1a", 0.5166, 0.9992, 0.6674], ["Co", "1a", 0.1762, 0.4996, 0.8305], ["Co", "1a", 0.3529, 0.9995, 0.3407], ["Co", "1a", 0.6762, 0.4997, 0.8301], ["Co", "1a", 0.8533, 0.9998, 0.3405], ["O", "1a", 0.095, 0.2271, 0.2662], ["O", "1a", 0.1063, 0.772, 0.2662], ["O", "1a", 0.119, 0, 0.4923], ["O", "1a", 0.4082, 0.4998, 0.6797], ["O", "1a", 0.4323, 0.7233, 0.9081], ["O", "1a", 0.4355, 0.2757, 0.9077], ["O", "1a", 0.5893, 0.0002, 0.1886], ["O", "1a", 0.6078, 0.2251, 0.4153], ["O", "1a", 0.6177, 0.7742, 0.415], ["O", "1a", 0.9141, 0.7223, 0.7521], ["O", "1a", 0.9174, 0.277, 0.7519], ["O", "1a", 0.9365, 0.4999, 0.9828]], "relaxed_in": "r²SCAN+U (U = 2.3 eV on Co)", "starting_structure": "a calculated one from the Materials Project"}, "ground_state": {"method": "r²SCAN+U", "program": "dft", "energy_above_hull_meV_per_atom": 8, "magnetic_order": "ferrimagnetic"}, "notes_on_the_results": {"notes": ["Every transition is moved up by 1.18 eV, which makes the least direct gap 2.84 eV, as in HSE06. The band gap in HSE06 is 2.75 eV, and without a phonon or the flip of a spin nothing is absorbed between the two.", "The transition across r²SCAN+U's least direct gap, at Γ, is forbidden or nearly so: its Kane energy 2|p|²/m is under 0.01 eV. The first transition at that point whose mean Kane energy is 1 eV or more lies 2.38 eV higher.", "The polarisations' onsets lie close together: their spread, from where one reaches 1 per μm to where all do, is 0.06 eV.", "Up to 10 eV, the mean ε₂, smoothed, has a peak of 9.0 at 4.7 eV.", "Sunlight (AM1.5G) offers 3.5 mA/cm² above the band gap of 2.75 eV, of which a film 500 nm thick on a mirror, with no reflection at its front, absorbs 2.0 by direct transitions. With only the radiative loss of a perfect absorber with that gap, a film's efficiency would be 4.5%.", "The remaining notes are on the crystal's structure and ground state.", "The crystal's relaxation moved far from the starting structure.", "The crystal's structure is within 0.1 Å of space group Pm.", "The crystal's relaxation began in space group Pmm2 with 20 atoms in the primitive cell, and didn't keep that symmetry.", "Its opposed Co moments are equal, as in an antiferromagnet, and it counts as ferrimagnetic only because no symmetry relates their sites.", "The pattern of the opposed spins is in doubt, since the order that was lowest in rougher runs seems to lack a change of structure by which the ground state gained."]}, "run_times": {"this_property": ["HSE06 single point with band energies, 2 runs (20 atoms, 32 k-points, bands at 7 k-points, spin-polarised): 16 to 48 min each on 16 vCPUs (AMD EPYC).", "PBEsol+U single point, 2 runs (20 atoms, 12 k-points, spin-polarised): 16 to 29 s each on 4 vCPUs (AMD EPYC).", "PBEsol+U search for the lowest filling of the orbitals (20 atoms, 12 k-points, spin-polarised, light settings): 3.8 min on 4 vCPUs (AMD EPYC).", "r²SCAN+U single point with independent-particle optics, 2 runs (20 atoms, 144 k-points, spin-polarised): 4.3 min (1 k-point for the optics, 68 empty bands) and 32 min (96 empty bands) on 16 vCPUs (AMD EPYC).", "Together these used 27 vCPU-hours."]}}